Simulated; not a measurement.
{"formula": "Y3Sn4", "space_group": "Cmcm", "property": "pair of antisites", "of": {"defect": "Sn and Y on each other's sites", "charge": 0}, "method": {"name": "r²SCAN supercell, relaxed in a fixed cell", "program": "dft", "known_error": "It wasn't checked against measurement; in our tests larger cells changed it by up to 0.52 eV, and may change it by more where the two atoms aren't neighbours or leave their sites."}, "notes": ["Two nearby atoms of unlike elements, from among Sn and Y, were exchanged in a supercell of 70 atoms that repeats every 11.4 Å, and all atoms were relaxed in the fixed cell.", "An element's sites are numbered in the order in which the structure lists them.", "The values leave out spin–orbit coupling."], "values": {"energy_to_exchange_two_nearby_atoms_eV": 2.46}, "structure": {"cell": {"a": 4.33, "b": 11.439, "c": 15.507}, "sites": [["Y", "4c", 0, 0.0629, 0.25], ["Y", "8f", 0, 0.3369, 0.0973], ["Sn", "4a", 0, 0, 0], ["Sn", "4c", 0, 0.7963, 0.25], ["Sn", "8f", 0, 0.3725, 0.6081]], "relaxed_in": "r²SCAN", "starting_structure": "a calculated one, made by putting other elements into a structure from the Materials Project or the Crystallography Open Database and relaxing it with the learned potential PET-OMat"}, "ground_state": {"method": "r²SCAN", "program": "dft", "energy_above_hull_meV_per_atom": 13, "magnetic_order": "none"}, "notes_on_the_results": {"notes": ["The cheapest pair that stays exchanged is Sn1–Y2 (3.23 Å), whose exchange takes 2.46 eV.", "The mean distance to the atoms that were nearest to each site goes from 3.17 to 3.35 Å with Y on Sn1's site (3 Y and 5 Sn, which end at 3.04 to 4.09 Å) and from 3.24 to 3.27 Å with Sn on Y2's site (1 Y and 7 Sn, which end at 2.87 to 3.73 Å). Those atoms are each site's nearest before the swap, and needn't be so afterwards. In all, 1 Sn and 1 Y move by 0.7 to 0.9 Å.", "A learned potential (PET-OMat) gave DFT its first guesses, and found no other low minimum by pushing the atoms around this pair, leaving aside any in which it goes back. Also relaxed: Sn3–Y2 (3.23 Å), 0.53 eV higher; Sn3–Y1 (3.17 Å), 0.55 eV higher; Sn1–Y1 (3.94 Å), 0.70 eV higher; Sn2–Y1 (3.05 Å), 0.83 eV higher. That comparison is only on the relaxation's coarser k-points. Sn3–Y2 (3.21 Å) doesn't count, since on relaxing one of the two atoms goes back to its own site. Further pairs were relaxed only with that potential, which puts Sn3–Y2 (3.33 Å), Sn2–Y2 (3.24 Å) and Sn2–Y1 (3.44 Å) higher, though it can misrank them."]}, "run_times": {"this_property": ["The learned potential PET-OMat, relaxations of a supercell with an antisite pair (70 atoms, 9 defect positions): 85 s on 16 vCPUs (AMD EPYC).", "r²SCAN relaxation in a fixed cell, 7 runs (70 atoms, 12 k-points): from 56 s (5 steps) to 5.2 min (8 steps) on 16 vCPUs, summing to 14 min.", "r²SCAN single point, 3 runs: from 24 s (14 atoms, 450 k-points) to 4.9 min (70 atoms, 90 k-points) on 16 vCPUs (AMD EPYC), summing to 9.9 min.", "r²SCAN single point (14 atoms, 60 k-points): 21 s on 4 vCPUs (AMD EPYC).", "Together these used 6.9 vCPU-hours.", "Its runs, timed or not, include those on the perfect crystal."]}}